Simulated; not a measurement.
{"title": "Diffusion of W through ZrN, by Zr vacancies", "series": ["Guests in ZrN, on the Zr site", "W in conducting nitrides, on a metal's site"], "method": "Plane-wave PAW DFT in our DFT code, in a neutral periodic cell of the ideal crystal, of fixed size, at 0 K, with no zero-point energy or spin–orbit coupling. The learned potential PET-OMat-S 1.0 proposed starting structures, and gives none of the values. r²SCAN relaxed them with quicker settings: a 2×2×2 k-mesh, a smearing of 0.2 eV, coarser grids, larger cores for a host's late metals, and plane waves that fade out around 390 eV. r²SCAN's energies are single points at those structures, on a 6×6×6 mesh (interpolated from a coarser one) with that cutoff at 510 eV and a search for lower electronic and magnetic states, and are extrapolated from a smearing of 0.1 eV to none. PBEsol, RPBE and optB86b-vdW gave single points on the coarse mesh, with spin only where r²SCAN has moments and with those structures stretched to each one's own lattice, and take r²SCAN's correction for the mesh. HSE06 did likewise at r²SCAN's lattice, for r²SCAN's lowest form and highest saddle alone, though a hybrid on so coarse a mesh is unreliable in a conductor. As a second code, VASP repeated r²SCAN's single points on the coarse mesh, at 600 eV and with its own PAW datasets, and takes the same correction. It's left out where its run seems to have lost the guest's moment, or didn't converge.", "search": "The potential found 3 forms and tried 28 paths between them. r²SCAN then made 4 relaxations, screened the saddles that could matter by single points, and made 2 climbing-image elastic bands, from bent starts. No saddle's vibrations were calculated. The search allows one vacancy, within 5.9 Å of the guest, and at most one host atom on a wrong site, so it leaves out clusters of vacancies. This is diffusion through the perfect lattice, while in a real film grain boundaries are often much faster.", "definitions": "The migration barrier is the highest saddle of the lowest path found on which the guest can travel without end, over the defect's lowest form. The pair has to travel as a whole, so the vacancy must also get round the guest, or leave it and come back. A binding energy is positive where the two attract. The activation energies are the highest saddle over the lone guest on its site, with and without the cost of making the vacancy, and hold at low temperature while few guests are paired. But where a vacancy costs less than the binding energy, most guests on these sites are paired in equilibrium, so the one with equilibrium vacancies counts from the pair, and equals the migration barrier. Clusters aren't allowed for. A guest that prefers another sort of site has to pay that difference too. A removed host atom goes to a reservoir at either of two limits. Each is where the host meets that pure element (hexagonal close-packed Zr; N₂ gas) or, if that comes first, where the other element's vacancies cost nothing. Each method has its own limits, which are named as in r²SCAN. These are outer bounds, which ignore antisites, the host's other compounds and any that the guest would form. A relaxation volume is by how much the defect would swell a free crystal, and directions are on the conventional cell's three axes.", "known_errors": "Against measurements, the main method's activation energies with equilibrium vacancies, taken at a pure element's chemical potential or midway between the two and not at these records' narrower limits, were 51% off on average (2.25 eV, and at worst 101% too high, for Mo in MoSi₂) for 10 cases in TiC, ZrC, NbC, NiAl, MoSi₂, TiSi₂, CoSi₂ and TiN, and 9 were too high. That misses our mark for the values. The other functionals erred alike. The cell's size and the search's limits explain a part. The rest, which wasn't tested, is probably that real samples are off stoichiometry, and diffuse by clusters of defects or along boundaries. So diffusion in a real film may be many decades faster. The barrier wasn't checked apart from the other terms. In tests, a final mesh 1.6 times as dense moved 9 barriers by 0.01 eV on average (0.4% of their size, and 0.03 eV at most), and 21 vacancies' formation energies by 0.03 eV on average (1.4% of their size, and 0.13 eV at most). Cells of twice the size moved 14 barriers by 0.09 eV on average (3.0% of their size, and 0.39 eV at most), and 12 vacancies' formation energies by 0.07 eV on average (2.3% of their size, and 0.29 eV at most). VASP in our DFT code's place moved 7 barriers by 0.01 eV on average (0.3% of their size, and 0.02 eV at most), and 4 vacancies' formation energies by 0.01 eV on average (0.3% of their size, and 0.02 eV at most). The search can miss a lower path or form. Of 53 routes that a test searched again, twice as hard and with other potentials, 4 ended with a saddle or a resting form over 0.1 eV lower, and 2 with one that much higher, by up to 23% of the barrier. Binding energies are less sure in proportion. The denser mesh moved 7 of them by 0.03 eV on average (9% of their size, and 0.06 eV at most), and the larger cells moved 10 by 0.04 eV (10%, and 0.14 eV at most).", "host": {"name": "ZrN", "structure": "rock salt", "space_group": "Fm-3m (225)", "r²SCAN lattice constants, Å": [4.586, 4.586, 4.586], "r²SCAN bulk modulus, GPa": 262, "supercell": "128 sites, at least 12.97 Å from their images", "formation energy, eV per atom": {"r²SCAN": -1.94, "PBEsol": -1.94, "RPBE": -1.54, "optB86b-vdW": -1.95, "r²SCAN in VASP": -1.95}, "r²SCAN mean Bader charges, e": {"Zr": 1.98, "N": -1.98}, "r²SCAN chemical potentials, in eV from the pure elements'": {"Zr-rich (where N vacancies cost nothing)": {"Zr": -0.4, "N": -3.48}, "N-rich (where Zr vacancies cost nothing)": {"Zr": -2.62, "N": -1.26}}}, "values": {"migration barrier, eV": {"r²SCAN": 3.88, "PBEsol": 4.15, "RPBE": 3.66, "optB86b-vdW": 4.01, "HSE06": 3.95, "r²SCAN in VASP": 3.88}, "vacancy's formation energy, eV": {"against pure Zr": {"r²SCAN": 2.62, "PBEsol": 3.44, "RPBE": 2.42, "optB86b-vdW": 3.21, "r²SCAN in VASP": 2.63}, "Zr-rich (where N vacancies cost nothing)": {"r²SCAN": 2.22, "PBEsol": 2.97, "RPBE": 1.97, "optB86b-vdW": 2.82, "r²SCAN in VASP": 2.22}, "N-rich (where Zr vacancies cost nothing)": {"r²SCAN": 0.0, "PBEsol": 0.0, "RPBE": 0.0, "optB86b-vdW": 0.0, "r²SCAN in VASP": 0.0}}, "activation energy with equilibrium vacancies, eV": {"Zr-rich (where N vacancies cost nothing)": {"r²SCAN": 5.87, "PBEsol": 6.9, "RPBE": 5.41, "optB86b-vdW": 6.61, "r²SCAN in VASP": 5.87}, "N-rich (where Zr vacancies cost nothing)": {"r²SCAN": 3.88, "PBEsol": 4.15, "RPBE": 3.66, "optB86b-vdW": 4.01, "r²SCAN in VASP": 3.88}}, "binding energy of the lowest pair, eV": {"r²SCAN": 0.22, "PBEsol": 0.23, "RPBE": 0.22, "optB86b-vdW": 0.22, "r²SCAN in VASP": 0.22}, "activation energy at a fixed concentration of vacancies, eV": {"r²SCAN": 3.65, "PBEsol": 3.93, "RPBE": 3.44, "optB86b-vdW": 3.79, "r²SCAN in VASP": 3.65}, "r²SCAN binding energy of a pair 5.62 Å apart, partly with the quicker settings, eV": -0.07, "the path's highest hop that moves the guest": {"in which": "the guest moves 3.14 Å", "its top over the lowest pair, eV": {"r²SCAN": 3.88, "PBEsol": 4.15, "RPBE": 3.66, "optB86b-vdW": 4.01, "HSE06": 3.95, "r²SCAN in VASP": 3.88}}, "directions": "That barrier is for travel in all three dimensions.", "agreement": "r²SCAN, PBEsol, RPBE and optB86b-vdW put the migration barrier from 3.66 to 4.15 eV, a spread of 13% of r²SCAN's value."}, "rates": {"about": "Each is log₁₀ of a rate in s⁻¹, as ν exp(−E/kT) with that functional's energy. ν is 3.1 THz, the frequency in a sine-shaped well of the limiting hop's r²SCAN height, length and mass. That leaves out the entropy and the number of equivalent hops, which can add two or more decades, and an error of 0.1 eV is 0.75 decades at 400 °C.", "one pair's passages over the highest saddle": {"100 °C": {"r²SCAN": -39.8, "PBEsol": -43.6, "RPBE": -37.0, "optB86b-vdW": -41.6}, "400 °C": {"r²SCAN": -16.5, "PBEsol": -18.6, "RPBE": -14.9, "optB86b-vdW": -17.5}, "800 °C": {"r²SCAN": -5.7, "PBEsol": -7.0, "RPBE": -4.7, "optB86b-vdW": -6.3}}}, "the lowest form, in r²SCAN": {"form": "The guest is on a site of Zr, 0.14 Å from its centre. Empty site: Zr (4.7 Å from the guest).", "guest's nearest atoms' distances, Å": {"N": [2.24, 2.26, 2.26, 2.27, 2.29, 2.3]}, "guest's Bader charge, e": 1.39, "guest's Bader volume, Å³": 13.7, "guest's moment, μB": 0.0, "relaxation volume, Å³": -7.5, "atoms around the guest (x y z from it, Å)": "N -2.24 0.01 0.03; N 2.26 0.01 0.02; N 0.17 0.01 -2.26; N 0.16 -2.27 0.03; N 0.16 2.28 0.03; N 0.16 0.01 2.29; Zr -2.11 0.01 -2.22; Zr -2.12 -2.24 0.03; Zr -2.12 2.27 0.03; Zr -2.13 0.01 2.29; Zr 0.14 -2.25 -2.23; Zr 0.14 2.28 -2.24; Zr 0.14 -2.26 2.30; Zr 0.14 2.27 2.29; Zr 2.47 0.01 -2.20; Zr 2.47 -2.22 0.03; Zr 2.47 2.23 0.03; Zr 2.47 0.01 2.25"}, "the highest saddle, in r²SCAN": {"on a hop in which": "the guest moves 3.14 Å", "guest's nearest atoms' distances, Å": {"N": [1.94, 1.94, 2.19, 2.21]}, "guest's Bader charge, e": 1.54, "guest's Bader volume, Å³": 15.1, "guest's moment, μB": 0.0, "relaxation volume, Å³": 1.5, "atoms around the guest (x y z from it, Å)": "N -0.45 1.29 -1.37; N -0.45 -1.37 1.29; N 1.63 1.03 1.03; N 1.61 -1.08 -1.08; Zr 1.95 1.21 -1.27; Zr 1.95 -1.27 1.21; Zr -2.70 1.07 -1.13; Zr -2.70 -1.13 1.07; N -2.82 1.14 1.14; N -2.82 -1.20 -1.20"}, "path": {"about": "Energies here are r²SCAN's with the quicker settings, over form A, which is the lowest with the final ones. These hops can be repeated without end, and each round advances the guest by 1.62 Å along [1 -1 0] on average.", "forms": {"A": {"energy, eV": 0.0, "form": "The guest is on a site of Zr, 0.14 Å from its centre. Empty site: Zr (4.7 Å from the guest)."}, "B": {"energy, eV": 0.22, "form": "The guest is on a site of Zr, 0.05 Å from its centre. Empty site: Zr (3.2 Å from the guest)."}}, "hops": [{"from": "B", "to": "B", "in which": "the guest moves 3.14 Å", "top, eV": 3.92}, {"from": "B", "to": "B", "in which": "an atom of Zr moves 3.03 Å", "top, eV": 3.77}]}, "run_times": ["r²SCAN relaxation of the perfect supercell, in our DFT code (128 atoms): 57 s on 16 vCPUs (AMD EPYC).", "r²SCAN single points at the full cutoff, on the fine mesh with a search for lower electronic states, and on the coarse mesh, in our DFT code, 4 runs (127 to 128 atoms): 782 to 1,854 s each on 16 vCPUs (AMD EPYC, Intel Xeon).", "single points in PBEsol, RPBE, optB86b-vdW, in our DFT code, 4 runs (127 to 128 atoms): 121 to 785 s each on 8 vCPUs (AMD EPYC).", "relaxations of a reference crystal or molecule in each functional, in our DFT code, 8 runs (1 to 2 atoms): 6 to 15 s each on 8 vCPUs (AMD EPYC).", "a search for forms and paths with the learned potential PET-OMat-S 1.0, which only proposes structures (127 atoms): 631 s on 8 vCPUs (AMD EPYC).", "a stretch of the search for the lowest path, which is many r²SCAN relaxations and elastic bands, in our DFT code (127 atoms): 1,765 s on 16 vCPUs (AMD EPYC).", "r²SCAN single points at the full cutoff, on the fine mesh with a search for lower electronic states, and on the coarse mesh, in our DFT code, 2 runs (127 to 128 atoms): 1,092 to 2,293 s each on 32 vCPUs (AMD EPYC 9755, Intel Xeon).", "single points in HSE06, in our DFT code (127 atoms): 54 s on one H200.", "a search for single sites' forms with the learned potential PET-OMat-S 1.0, which only proposes structures, 2 runs (127 to 128 atoms): 96 to 369 s each on 4 vCPUs (AMD EPYC).", "r²SCAN relaxations of one site, in our DFT code, 2 runs (127 to 128 atoms): 60 to 262 s each on 8 vCPUs (AMD EPYC)."]}